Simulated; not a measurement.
{"formula": "Ta2WTe6", "space_group": "C2/m", "property": "electric field gradients and quadrupole couplings", "method": {"name": "r²SCAN+rVV10", "program": "dft", "known_error": "In our tests on 74 crystals, 83 quadrupole couplings of various elements lay typically 10% from the measured ones, and within 25% four times in five, though small ones can be far off."}, "notes": ["The gradients are for atoms at rest. Vzz is the tensor's principal value of largest size. A coupling is the size of eQVzz/h, for the isotope's tabulated quadrupole moment Q (Stone, IAEA, INDC(NDS)-0833, 2021). A site's number counts its element's sites in the structure's order.", "Spin–orbit coupling is left out, which can move the gradients at and beside Ta, W and Te. In our tests it moved some heavy elements' by next to nothing, and Bi's in Bi₂Se₃ by over half.", "We haven't compared a gradient at W with measurement, so the known error doesn't cover it."], "caution": "Some of these results are doubtful; see the notes after them.", "values": {"sites": {"Ta": {"Vzz_1e21_V_per_m2": -15.9, "asymmetry": 0.54, "Vzz_axis": "at 29° to its shortest bond (to Te)", "isotope": "181Ta", "quadrupole_coupling_size_MHz": 1222, "highest_NQR_line_MHz": 254}, "W": {"Vzz_1e21_V_per_m2": -15.4, "asymmetry": 0.86}, "Te1": {"Vzz_1e21_V_per_m2": 22.7, "asymmetry": 0.52}, "Te2": {"Vzz_1e21_V_per_m2": 9.29, "asymmetry": 0.5}, "Te3": {"Vzz_1e21_V_per_m2": -26.9, "asymmetry": 0.14}}}, "structure": {"cell": {"a": 14.983, "b": 3.655, "c": 9.497, "beta": 113.43}, "sites": [["Ta", "4i", 0.3653, 0, 0.7135], ["W", "2a", 0, 0, 0], ["Te", "4i", 0.004, 0, 0.3029], ["Te", "4i", 0.292, 0, 0.3794], ["Te", "4i", 0.3561, 0, 0.9857]], "relaxed_in": "r²SCAN+rVV10", "starting_structure": "a calculated one, made by putting other elements into a structure from the Materials Project or the Crystallography Open Database and relaxing it with the learned potential PET-OMat"}, "ground_state": {"method": "r²SCAN+rVV10", "program": "dft", "energy_above_hull_meV_per_atom": 31, "magnetic_order": "none"}, "notes_on_the_results": {"notes": ["By Löwdin's projections, Ta's d orbitals hold 4.12 electrons, and dxy + dx²−y² − (dxz + dyz)/2 − dz² is −0.21, with z along the axis of Vzz. These counts move charge from anions to cations, so they compare only between sites with like neighbours, and to about 0.03 electron. A positive imbalance makes Vzz more positive, but uneven p orbitals, which aren't counted, often outweigh it.", "At W, Te1, Te2 and Te3, a coarser mesh of k-points may change the gradient by up to a quarter, or by 0.04 × 10²¹ V/m² where it is small.", "Where the asymmetry is near 1, Vzz's sign and axis say little."]}, "run_times": {"this_property": ["r²SCAN+rVV10 single point with electric field gradients, 2 runs (9 atoms): 22 s (875 k-points) and 41 s (1,920 k-points) on 16 vCPUs (AMD EPYC).", "r²SCAN+rVV10 single point (9 atoms, 432 k-points): 21 s on 16 vCPUs (AMD EPYC).", "Together these used 22 vCPU-minutes."]}}